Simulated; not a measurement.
{"formula": "Ta3Fe2Ru", "space_group": "P4/mmm", "property": "Bader charges", "method": {"name": "r²SCAN, with Bader's analysis of the density", "program": "our DFT code", "known_error": "In our tests on over 100 crystals, our DFT code's and VASP's mean charges of an element differed by 0.01 e in the median, and by about 0.3 e at most, in perchlorates, where our DFT code's match a calculation with all the electrons."}, "notes": ["Sites are numbered by element in the order of the structure's list, and are given only where an element's atoms differ by 0.05 e or more.", "A Bader charge is not an oxidation state: in a salt it's usually smaller, and in an alloy it also counts how the atoms share the space.", "Our own script averages the atoms' charges, and gives any maximum of the density on a bond between two like atoms of a non-metal or metalloid to those atoms.", "Electrons between the atoms, as in an electride, count as an atom's unless the density has a maximum there.", "The values leave out spin–orbit coupling.", "The remaining notes are on the crystal's structure and ground state.", "r²SCAN puts the magnetic metals Cr, Fe and Co too low in energy beside many of their compounds, so one that has been made can seem unstable, most of all where that element is among its competing phases.", "r²SCAN can give a metal moments that are too large, or that the real one lacks, and can choose the wrong order."], "structure": {"cell": {"a": 3.087, "c": 9.356}, "sites": [["Ta", "1a", 0, 0, 0], ["Ta", "2g", 0, 0, 0.324], ["Fe", "2h", 0.5, 0.5, 0.1679], ["Ru", "1d", 0.5, 0.5, 0.5]], "relaxed_in": "r²SCAN", "starting_structure": "a calculated one from the Alexandria database"}, "values": {"mean_charges_e": {"Ta": 0.93, "Fe": -0.77, "Ru": -1.26}, "charges_of_unlike_sites_e": {"Ta1": 0.79, "Ta2": 1.0}, "mean_basin_volumes_Å3": {"Ta": 14.4, "Fe": 13.9, "Ru": 18.2}}, "ground_state": {"method": "r²SCAN", "program": "our DFT code", "energy_above_hull_meV_per_atom": 26, "magnetic_order": "ferromagnetic"}, "run_times": {"this_property": ["Our DFT code, r²SCAN single point with Bader charges (6 atoms, 1,024 k-points, spin-polarised): 56 s on 4 vCPUs (Intel Xeon)."]}}